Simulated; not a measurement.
{"formula": "USiO4", "space_group": "I4_1/amd", "property": "altermagnetism and spin splitting", "method": {"name": "r²SCAN+U (U = 1 eV on uranium)", "program": "dft", "known_error": "Its classing of a given order agreed with a second analysis for all 137 antiferromagnets in our tests, so it is as sure as the calculated order and structure."}, "notes": ["The values leave out spin–orbit coupling.", "The remaining notes are on the crystal's structure and ground state.", "The moments on uranium are the spins alone, without the orbital moment, which opposes the spin and is usually as large or larger. The real moments on uranium, and their order, may be quite different, or they may vanish.", "In our tests on UO₂, CeO₂ and CeF₃, the gap in r²SCAN+U was about 1 to 3 eV too narrow (against the measured gaps in Chen and Kaltsoyannis, J. Phys. Chem. C 126, 11426, 2022; Lukens et al., Chemical Science, 2023; and Itoh et al., Journal of Luminescence, 2009).", "With spin–orbit coupling a gap in r²SCAN+U is usually too narrow, so it needn't be nearer the real one than the gap without.", "r²SCAN+U can choose the wrong magnetic order, or give one to a crystal that really has none."], "values": {"is_altermagnet": false, "largest_spin_moment_within_a_sphere_μB": 1.69}, "structure": {"origin_choice": 2, "cell": {"a": 6.989, "c": 6.286}, "sites": [["U", "4a", 0, 0.75, 0.125], ["Si", "4b", 0, 0.25, 0.375], ["O", "16h", 0, 0.0698, 0.209]], "relaxed_in": "r²SCAN+U (U = 1 eV on uranium)", "starting_structure": "a measured one from the Crystallography Open Database"}, "ground_state": {"method": "r²SCAN+U", "program": "dft", "energy_above_hull_meV_per_atom": 0, "magnetic_order": "antiferromagnetic"}, "notes_on_the_results": {"notes": ["In the calculated order, spins are opposed in all of the U–U pairs at 3.83 Å. The real crystal's pattern can be another.", "It isn't an altermagnet, since an inversion takes one spin's atoms to the other's, which makes the two spins' bands the same at every k-point. None of the orders that were searched is one."]}}